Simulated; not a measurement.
{"formula": "TiVB", "space_group": "Cmcm", "property": "Bader charges", "method": {"name": "r²SCAN, with Bader's analysis of the density", "program": "our DFT code", "known_error": "In our tests on over 100 crystals, our DFT code's and VASP's mean charges of an element differed by 0.01 e in the median, and by about 0.3 e at most, in perchlorates, where our DFT code's match a calculation with all the electrons."}, "notes": ["A Bader charge is not an oxidation state: in a salt it's usually smaller, and in an alloy it also counts how the atoms share the space.", "Our own script averages the atoms' charges, and gives any maximum of the density on a bond between two like atoms of a non-metal or metalloid to those atoms.", "Electrons between the atoms, as in an electride, count as an atom's unless the density has a maximum there.", "The remaining notes are on the crystal's structure and ground state.", "r²SCAN can give a metal moments that are too large, or that the real one lacks, and can choose the wrong order."], "structure": {"cell": {"a": 3.215, "b": 14.563, "c": 3.044}, "sites": [["Ti", "4c", 0, 0.086, 0.25], ["V", "4c", 0, 0.2984, 0.25], ["B", "4c", 0, 0.4676, 0.25]], "relaxed_in": "r²SCAN", "starting_structure": "a calculated one from the Alexandria database"}, "values": {"mean_charges_e": {"Ti": 1.35, "V": -0.11, "B": -1.24}, "mean_basin_volumes_Å3": {"Ti": 9.6, "V": 15.3, "B": 10.7}}, "ground_state": {"method": "r²SCAN", "program": "our DFT code", "energy_above_hull_meV_per_atom": 63, "magnetic_order": "antiferromagnetic"}, "run_times": {"this_property": ["Our DFT code, r²SCAN single point with Bader charges (12 atoms, 660 k-points, spin-polarised): 55 s on 16 vCPUs (AMD EPYC)."]}}